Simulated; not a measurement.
{"formula": "Ag2Bi2Al2S3Cl8", "space_group": "P-62c", "property": "electric field gradients and quadrupole couplings", "method": {"name": "r²SCAN+rVV10", "program": "dft", "known_error": "In our tests on 74 crystals, 83 quadrupole couplings of various elements lay typically 10% from the measured ones, and within 25% four times in five, though small ones can be far off."}, "notes": ["The gradients are for atoms at rest. Vzz is the tensor's principal value of largest size. A coupling is the size of eQVzz/h, for the isotope's tabulated quadrupole moment Q (Stone, IAEA, INDC(NDS)-0833, 2021, and for Bi arXiv:2503.19488). A site's number counts its element's sites in the structure's order. The gradients are calculated with harder PAW data than usual, which can change the gradients at elements other than Bi by about a tenth.", "Spin–orbit coupling is left out, which can move the gradients at and beside Bi. In our tests it moved some heavy elements' by next to nothing, and Bi's in Bi₂Se₃ by over half.", "The remaining notes are on the crystal's structure and ground state.", "r²SCAN+rVV10 puts Cu's and Ag's filled d levels too high, so such a compound's gap is typically 1 to 2 eV too narrow, and can close.", "With spin–orbit coupling a gap in r²SCAN+rVV10 is usually too narrow, so it needn't be nearer the real one than the gap without."], "caution": "The crystal's structure or ground state is in some doubt; see the notes after the results.", "values": {"sites": {"Ag1": {"Vzz_1e21_V_per_m2": 19.1, "asymmetry": 0.0}, "Ag2": {"Vzz_1e21_V_per_m2": 18.5, "asymmetry": 0.0}, "Bi": {"Vzz_1e21_V_per_m2": -37.5, "asymmetry": 0.0, "Vzz_axis": "along c", "isotope": "209Bi", "quadrupole_coupling_size_MHz": 382, "highest_NQR_line_MHz": 63.7}, "Al": {"Vzz_1e21_V_per_m2": -1.11, "asymmetry": 0.0, "isotope": "27Al", "quadrupole_coupling_size_MHz": 3.94, "highest_NQR_line_MHz": 1.18}, "S": {"Vzz_1e21_V_per_m2": -8.11, "asymmetry": 0.04, "isotope": "33S", "quadrupole_coupling_size_MHz": 13.6, "highest_NQR_line_MHz": 6.81}, "Cl1": {"Vzz_1e21_V_per_m2": 13.4, "asymmetry": 0.0, "isotope": "35Cl", "quadrupole_coupling_size_MHz": 26.4, "highest_NQR_line_MHz": 13.2}, "Cl2": {"Vzz_1e21_V_per_m2": 10.7, "asymmetry": 0.48, "isotope": "35Cl", "quadrupole_coupling_size_MHz": 21.1, "highest_NQR_line_MHz": 10.9}}}, "structure": {"cell": {"a": 6.892, "c": 22.016}, "sites": [["Ag", "2b", 0, 0, 0.25], ["Ag", "2c", "1/3", "2/3", 0.25], ["Bi", "4f", "1/3", "2/3", 0.6709], ["Al", "4f", "1/3", "2/3", 0.0802], ["S", "6h", 0.3794, 0.0475, 0.25], ["Cl", "4f", "1/3", "2/3", 0.5157], ["Cl", "12i", 0.099, 0.7592, 0.1165]], "relaxed_in": "r²SCAN+rVV10", "starting_structure": "a calculated one from the Materials Project"}, "ground_state": {"method": "r²SCAN+rVV10", "program": "dft", "energy_above_hull_meV_per_atom": 6, "magnetic_order": "none"}, "notes_on_the_results": {"notes": ["By Löwdin's projections, Bi's p orbital along the axis of Vzz holds 0.77 electrons, and the two across it 0.66 each on average. These counts move charge from anions to cations, so they compare only between sites with like neighbours, and to about 0.03 electron. In our tests an imbalance of under 0.2 electron followed the gradient poorly.", "The remaining notes are on the crystal's structure and ground state.", "The ground state's band edges weren't searched for again with spin–orbit coupling, so its gap with that may be too wide."]}, "run_times": {"this_property": ["r²SCAN+rVV10 single point with electric field gradients (34 atoms, 72 k-points, 800 eV cutoff): 78 s on 16 vCPUs (AMD EPYC).", "r²SCAN+rVV10 single point (34 atoms, 72 k-points): 46 s on 16 vCPUs (AMD EPYC).", "Together these used 33 vCPU-minutes."]}}